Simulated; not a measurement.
{"formula": "Hf3Ni2Cu3", "space_group": "P-62m", "property": "plasma frequency and Fermi velocity", "method": {"name": "r²SCAN", "program": "The DFT code and BoltzTraP2 26.3.1", "known_error": "In our tests on 28 metals, its plasma frequencies missed the measured ones by 13% in the median and were mostly too high, most of all in the magnets Fe and FeSn, at 1.7 and 2.6 times the measured."}, "notes": ["BoltzTraP2 interpolated the bands from 154 irreducible k-points. The sums over the Fermi surface are at 300 K, without spin–orbit coupling. The plasma frequency is Drude's, unscreened. All electrons are taken to have one mean free path λ, which isn't calculated. Correlations that make electrons heavier are left out."], "structure": {"cell": {"a": 6.577, "c": 3.276}, "sites": [["Hf", "3f", 0.4035, 0, 0], ["Ni", "2d", "1/3", "2/3", 0.5], ["Cu", "3g", 0.7692, 0, 0.5]], "relaxed_in": "r²SCAN", "starting_structure": "a calculated one from the Alexandria database"}, "values": {"plasma_frequency_eV": 3.72, "rms_fermi_velocity_1e5_m_per_s": 3.67, "resistivity_times_mean_free_path_1e-16_ohm_m2": 14.7, "lowest_plasma_frequency_eV": 2.86, "highest_plasma_frequency_eV": 5.0, "resistivity_times_mean_free_path_along_best_axis_1e-16_ohm_m2": 9.09, "resistivity_times_mean_free_path_along_worst_axis_1e-16_ohm_m2": 21.3}, "ground_state": {"method": "r²SCAN", "program": "dft", "energy_above_hull_meV_per_atom": 61, "magnetic_order": "none"}, "notes_on_the_results": {"notes": ["The plasma frequency is 2.86 eV in the ab plane and 5.00 along c, with a root mean square of 3.72. On their own k-mesh, these sums have 0.60 states per eV and atom at the Fermi level.", "The resistivity times λ is 21.3 × 10⁻¹⁶ Ω m² in the ab plane and 9.09 along c, with a harmonic mean of 14.7."]}, "run_times": {"this_property": ["r²SCAN single point with band energies, 2 runs (8 atoms, 432 k-points): 28 s (bands at 64 k-points) and 40 s (bands at 154 k-points) on 4 vCPUs (AMD EPYC).", "r²SCAN single point with band energies (8 atoms, 432 k-points, bands at 320 k-points): 25 s on 16 vCPUs (AMD EPYC).", "BoltzTraP2, band interpolation and Boltzmann transport, 2 runs (8 atoms, 7 bands): 4 s (64 irreducible k-points) and 4 s (154 irreducible k-points) on 4 vCPUs (AMD EPYC).", "Together these used 12 vCPU-minutes."]}}